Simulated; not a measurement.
{"formula": "Sr5Te4S", "space_group": "I4/mmm", "property": "Seebeck coefficient against doping and temperature", "of": {"carriers": "electrons"}, "method": {"name": "Boltzmann equation at a constant relaxation time, on HSE06's bands with spin–orbit coupling, as our own script fitted them to its levels and r²SCAN's", "program": "The DFT code and BoltzTraP2 26.3.1", "known_error": "In our only tests with gaps over 1 eV in r²SCAN, on three oxides and TiCoSb, whose gaps reach 2.2 eV, it fell short of all 14 measured coefficients, typically by a third. Our checks add no k-points between the lines that a note describes, so a value can occasionally be off by several times what they show, above all where many bands cross near an edge, as in a supercell."}, "notes": ["Each mass is that of one parabolic band with as many electrons and the same conductivity or Seebeck coefficient.", "The values without an axis are for grains of all orientations side by side.", "While one sign of carrier conducts, the coefficient depends on how the relaxation time changes with energy, and not on its length. The second set of values has scattering in proportion to the density of states, which in doped crystals missed measurements by more, nearly always falling short, and sometimes had the wrong sign.", "The highest power factor is sought among the dopings of 10¹⁷ to 10²¹ per cm³ that give the coefficient the carriers' own sign, and leave the Fermi level within 0.5 eV of the gap.", "Doping only moves the Fermi level in the static crystal's bands, which is crude at 10²¹ per cm³. Phonon drag and polarons are left out, and whether the crystal can be so doped or so heated isn't calculated.", "The remaining notes are on the crystal's structure and ground state.", "The gap in r²SCAN+rVV10 is typically 20 to 30% too narrow, by our tests.", "With spin–orbit coupling a gap in r²SCAN+rVV10 is usually too narrow, so it needn't be nearer the real one than the gap without."], "structure": {"cell": {"a": 4.643, "c": 32.65}, "sites": [["Sr", "2a", 0, 0, 0], ["Sr", "4e", 0, 0, 0.2001], ["Sr", "4e", 0, 0, 0.407], ["Te", "4e", 0, 0, 0.0985], ["Te", "4e", 0, 0, 0.3025], ["S", "2b", 0, 0, 0.5]], "relaxed_in": "r²SCAN+rVV10", "starting_structure": "a calculated one from the Alexandria database"}, "values": {"net_doping_per_cm3": [1e+18, 1e+19, 1e+20, 1e+21], "seebeck_coefficient_microvolt_per_K": {"300 K": [-458, -269, -111, -28], "600 K": [-564, -367, -183, -54], "900 K": [-620, -423, -232, -78]}, "seebeck_coefficient_with_scattering_by_density_of_states_microvolt_per_K": {"300 K": [-363, -183, -73, -16], "600 K": [-489, -296, -133, -31], "900 K": [-556, -360, -179, -47]}, "seebeck_coefficient_by_axis_microvolt_per_K": {"a": {"300 K": [-447, -259, -109, -28], "600 K": [-558, -362, -180, -55], "900 K": [-617, -419, -229, -80]}, "c": {"300 K": [-501, -304, -118, -28], "600 K": [-581, -383, -191, -51], "900 K": [-630, -432, -238, -74]}}, "conductivity_over_relaxation_time_1e18_per_ohm_m_s": {"300 K": [0.078, 0.77, 7.5, 66], "600 K": [0.074, 0.74, 7.2, 65], "900 K": [0.071, 0.71, 7.0, 64]}, "conductivity_over_relaxation_time_by_axis_1e18_per_ohm_m_s": {"a": {"300 K": [0.092, 0.9, 8.1, 69], "600 K": [0.082, 0.82, 7.8, 68], "900 K": [0.078, 0.77, 7.5, 67]}, "c": {"300 K": [0.048, 0.52, 6.1, 61], "600 K": [0.058, 0.58, 6.0, 59], "900 K": [0.059, 0.59, 6.0, 56]}}, "undoped_seebeck_coefficient_microvolt_per_K": {"900 K": -436}, "undoped_seebeck_coefficient_with_scattering_by_density_of_states_microvolt_per_K": {"900 K": -158}, "undoped_seebeck_coefficient_by_axis_microvolt_per_K": {"a": {"900 K": -279}, "c": {"900 K": -1037}}, "undoped_conductivity_over_relaxation_time_1e18_per_ohm_m_s": {"900 K": 9e-06}, "undoped_conductivity_over_relaxation_time_by_axis_1e18_per_ohm_m_s": {"a": {"900 K": 1.1e-05}, "c": {"900 K": 5.6e-06}}, "undoped_carriers_of_each_sign_per_cm3": {"900 K": 81000000000000.0}, "fermi_level_above_the_conduction_band_bottom_eV": {"300 K": [-0.06, 0.0, 0.1, 0.4], "600 K": [-0.19, -0.07, 0.08, 0.39], "900 K": [-0.35, -0.17, 0.03, 0.38]}, "conductivity_mass_in_electron_masses": {"300 K": [0.36, 0.36, 0.38, 0.43], "600 K": [0.38, 0.38, 0.39, 0.43], "900 K": [0.39, 0.4, 0.4, 0.44]}, "seebeck_mass_in_electron_masses": {"300 K": [0.76, 0.8, 0.88, 0.93], "600 K": [0.86, 0.87, 0.89, 0.9], "900 K": [0.89, 0.89, 0.9, 0.9]}, "highest_power_factor_over_relaxation_time_1e10_W_per_m_K2_s": {"300 K": 9.3, "600 K": 26, "900 K": 47}, "doping_at_that_power_factor_per_cm3": {"300 K": 8e+19, "600 K": 2e+20, "900 K": 4e+20}, "seebeck_coefficient_at_that_power_factor_microvolt_per_K": {"300 K": -127, "600 K": -129, "900 K": -137}, "gap_of_these_bands_eV": 2.14}, "ground_state": {"method": "r²SCAN+rVV10", "program": "dft", "energy_above_hull_meV_per_atom": 44, "magnetic_order": "none"}, "notes_on_the_results": {"notes": ["The bands are r²SCAN's, corrected by a fit to HSE06's own levels at 36 k-points. Near the edges the fit misses a point that is left out of it by about 1 meV, on average.", "The bands have a gap of 2.14 eV, against a gap of 1.83 eV in r²SCAN with spin–orbit coupling.", "The sums count the calculated bands' states within 1.2 eV of the band edges, with BoltzTraP2's limit on the Fermi function's argument (fd._FD_XMAX) set to 60. For the second set, our script finds the mean squared velocity at each energy in bins of 0.005 meV, on up to eight randomly shifted k-meshes.", "BoltzTraP2 interpolated the bands from 464 k-points that symmetry leaves distinct, and misses further points near the edges by about 1 meV. The crystal's lattice planes lie up to 16.3 Å apart, so each k-point near a band edge was put on a line of 16 across the zone, at right angles to those planes. As a check, the sums were repeated with lines of half as many, and with a Fourier series that is smoother from one line to the next, each time with other random shifts. That changes the given tables of Seebeck coefficients and conductivities by 5% or less, with a coefficient's size taken as at least 86 μV/K and at most 500.", "The undoped values hang on the gap, and the coefficient above all on the assumption that electrons and holes have the same relaxation time. At 900 K they hold only for a perfect crystal, since a real one's defects can outnumber so few carriers. At 300 and 600 K so few carriers cross the gap that they aren't given."]}, "run_times": {"this_property": ["r²SCAN single point, 2 runs (10 atoms): 11 s (25 k-points) and 12 s (128 k-points) on 4 vCPUs (AMD EPYC).", "r²SCAN single point with band energies, 2 runs (10 atoms, 25 k-points): 10 s (bands at 17 k-points) and 18 s (bands at 49 k-points) on 4 vCPUs (AMD EPYC).", "r²SCAN+SOC single point with band energies, 4 runs (10 atoms, 25 k-points): from 21 s (bands at 21 k-points) to 66 s (bands at 77 k-points) on 16 vCPUs (Intel Xeon), summing to 2.6 min.", "r²SCAN+SOC single point with band energies (10 atoms, 25 k-points, bands at 6 k-points): 36 s on 4 vCPUs (Intel Xeon).", "Gaussian-process model of a hybrid's correction to the bands, 3 runs: 1 to 2 s each on 4 vCPUs (AMD EPYC), summing to 5 s.", "HSE06+SOC single point with band energies, 3 runs (10 atoms, 25 k-points, light settings): from 2.0 min to 2.7 min (both of those: bands at 9 k-points) on 32 vCPUs (Intel Xeon), summing to 7.2 min.", "r²SCAN+SOC single point with band energies, 3 runs (10 atoms, 25 k-points, bands at 107 k-points): 50 s to 2.2 min each on 16 vCPUs (Intel Xeon), summing to 5.1 min.", "BoltzTraP2, band interpolation and Boltzmann transport, 3 runs (10 atoms, 13 bands): from 17 s to 27 s (both of those: 464 irreducible k-points) on 4 vCPUs (AMD EPYC), summing to 62 s.", "Together these used 6.1 vCPU-hours."]}}